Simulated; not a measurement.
{"formula": "BiInTe2", "space_group": "R3m", "property": "point defect", "of": {"defect": "interstitial Te"}, "method": {"name": "r²SCAN+rVV10 supercell at one k-point, searched from several starting structures in PBEsol, corrected for its size, and set against HSE06's band edges", "program": "VASP 6.6.1, with our DFT code for the band edges and the permittivity, and pydefect 0.10.1 for the correction", "known_error": "This sort of defect wasn't checked systematically, but donors' levels deeper than 0.1 eV were 0.4 eV from measured ones on average, and anion vacancies' 0.6 eV; formation energies were 0.5 eV off for Schottky and Frenkel pairs, nearly all in halides, and a like calculation of neutral oxygen vacancies was 0.8 eV off; those tests had no host whose gap r²SCAN closes."}, "notes": ["Charges from 0 to −2 were calculated, in a supercell of 48 atoms whose images lie 12.3 Å apart. There, at one mean-value k-point, away from Γ, VASP relaxed ten defect structures with PBEsol, and then, with r²SCAN+rVV10, the best at each charge that the defect held. A relaxation stops, often at its first step in the second functional, once it is predicted to gain under 4 meV more in the first or 8 meV in the second, and that gain is counted. One that runs out of steps may have up to 50 meV left. The size correction (after Kumagai and Oba) uses a static permittivity of 74 to 154 by axis, from our DFT code's perturbation theory with r²SCAN. That functional gives this crystal next to no gap, so the permittivity is a rough one, from a coarse k-mesh that avoids the points of high symmetry.", "Only its likeliest places were calculated, so a lower one may have been missed. Only the nearest neighbours are listed, so longer bonds may be left out."], "caution": "Some of these results are doubtful; see the notes after them.", "values": {"host_band_gap_eV": 0.15, "stable_charges": [0, -2], "further_charges_may_be_stable": true, "transition_levels": [{"charges": "0/-2", "above_valence_band_eV": 0.01, "below_conduction_band_eV": 0.14}], "formation_energy_with_fermi_level_at_valence_band_top_eV": {"0": 0.75, "-2": 0.76}, "formation_energy_with_fermi_level_in_mid_gap_eV": 0.61, "growth_for_these_energies": {"favours_the_defect": "most", "chemical_potentials_from_elements_at_0_K_eV": {"Te": -0.42}, "in_equilibrium_with": ["the phases into which the crystal would decompose, in its place", "solid Bi₂Te₃ from the Materials Project", "solid InTe (structure by analogy)", "solid BiInTe from OQMD"]}}, "structure": {"cell": {"a": 4.412, "c": 24.324}, "sites": [["Bi", "3a", 0, 0, 0], ["In", "3a", 0, 0, 0.1724], ["Te", "3a", 0, 0, 0.4075], ["Te", "3a", 0, 0, 0.5879]], "relaxed_in": "r²SCAN+rVV10", "starting_structure": "a calculated one from the Alexandria database"}, "ground_state": {"method": "r²SCAN+rVV10", "program": "our DFT code", "energy_above_hull_meV_per_atom": 90, "magnetic_order": "none"}, "notes_on_the_results": {"notes": ["The perfect crystal gains by a distortion that a defect or a carrier set off in another calculation, so it is probably unstable at 0 K, and these numbers are for the undistorted form.", "Aligned by the mean electrostatic potential, HSE06's valence-band top lies 0.08 eV below r²SCAN+rVV10's, and its conduction-band bottom 0.10 eV above r²SCAN+rVV10's, whose bands overlap by 0.03 eV with the supercell's settings. Since its bands meet or nearly do, r²SCAN+rVV10's edges needn't be the same states as HSE06's, so whatever rests on them is rough. Spin–orbit coupling is left out, and may narrow that gap by up to about 1 eV. Unless it is said below, a deep level stays put while those edges move, so its depth changes by that edge's shift.", "The level (0/−2) is where those two charges cross, but the charge −1 may be stable between them, since not every starting structure settled in the search for a distortion that traps its hole. The charge of 0 may not be stable at all, since the state at a charge of −1 may lie lower.", "At a charge of −2, it has 3 In at 2.97 to 3.02 Å and 4 Te at 3.31 to 3.61 Å, and 2 In atoms have moved 1.5 Å off their sites. At a charge of 0, it has 2 Te at 2.82 to 3.19 Å, 1 Bi at 3.10 Å and 1 In at 3.13 Å, and one In atom has moved 1.6 Å away from it.", "These energies put the crystal 90 meV per atom above its competing phases of other formulas, so it is taken as level with them, which narrows the chemical potentials' range or fixes them. From its element at 0 K, whatever else that would form, it costs 0.42 eV less.", "No run was made at a positive charge, since the search stops where PBEsol shows no level of the defect's own for more holes, so such a state isn't ruled out. Not every starting structure settled in the search for a distortion that traps a hole at a charge of −2, so a lower state at a charge of −1 may have been missed.", "These further numbers aren't settled. By r²SCAN+rVV10's own states, at 0, −1 and −2, (−1/−2) lies 0.07 eV inside the valence band.", "No growth is in equilibrium with so unstable a crystal. Its own atoms' chemical potentials are on average 0.09 eV higher than those that are used, and one element's may be many times that, which would shift the formation energies, but not the levels.", "The remaining notes are on the crystal's structure and ground state.", "Another structure of this formula, one built by analogy with a form of TlBiTe₂, in space group R-3m, lies 45 meV per atom below the crystal.", "The ground state's bands, in r²SCAN+rVV10, touch or overlap only slightly, and that functional can close a real gap."]}, "run_times": {"this_property": ["Our DFT code, r²SCAN single point, 2 runs (4 atoms): 5 s (75 k-points) and 28 s (1,728 k-points) on 4 vCPUs (AMD EPYC).", "Our DFT code, r²SCAN single point with band energies, 3 runs (4 atoms): from 10 s (392 k-points, bands at 11 k-points) to 20 s (392 k-points, bands at 181 k-points) on 4 vCPUs, summing to 42 s.", "Our DFT code, r²SCAN single point with band energies (4 atoms, 392 k-points, bands at 612 k-points): 17 s on 16 vCPUs (AMD EPYC).", "Our DFT code, HSE06 single point with band energies, 3 runs (4 atoms, 108 k-points): from 23 s (bands at 3 k-points) to 55 s (bands at 6 k-points) on 16 vCPUs (Intel Xeon), summing to 1.9 min.", "Our DFT code, r²SCAN DFPT permittivity and Born charges with their ground state (4 atoms, 64 k-points): 2.5 min on 4 vCPUs (Intel Xeon).", "Our DFT code, r²SCAN DFPT Γ-point phonons with their ground state (4 atoms, 64 k-points): 5.5 min on 4 vCPUs (Intel Xeon).", "pydefect, finite-size charge corrections, 6 runs: 2 to 4 s each on 4 vCPUs (Intel Xeon), summing to 17 s.", "Its runs, timed or not, include those on the perfect crystal, and any on an element, but not those behind its hull of competing phases."]}}